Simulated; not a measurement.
{"formula": "TiNbSn", "space_group": "Cmcm", "property": "relaxed structure and formation energy", "method": {"name": "r²SCAN", "program": "dft", "known_error": "On alloys and other crystals with few anions or none in our tests, it missed measured formation enthalpies by 0.05 eV per atom and volumes by 1.5% on average. Its competing phases and elements may have used one too. Put on one zero, their energies agreed within 0.13 meV per atom in nine of ten, but about one magnetic run in fifty ended in another state."}, "notes": ["A learned potential took the relaxation's first steps, and DFT finished it. No distortion of lower symmetry was looked for, except any that an order of spins or orbitals brings, so the crystal may be unstable against one.", "The values with spin–orbit coupling rest on a further run, with no atom moved and the spins started along c. All the others leave it out.", "The hull is built from a list of measured and predicted phases of these elements, in the same method. Most of those were relaxed by a learned potential and then loosely by DFT, which in a few left the potential's cell as it was.", "In our tests the cohesive energies of 22 transition metals missed by 0.4 eV per atom on average, and a compound carries its elements' errors in proportion.", "The states at the Fermi level are averaged over about 0.1 eV.", "The formation energy is relative to ω-Ti (lower in r²SCAN than its usual form), bcc Nb and grey Sn.", "r²SCAN puts grey tin, the reference for Sn, about 0.1 eV per atom too far below white tin, the metal (against the real difference in Mehl et al., arXiv:2010.07168). So a metal's formation energy can be about 0.1 eV too high for each Sn atom, as our fit to measured intermetallics also finds, with a wide scatter. That changes its energy above the hull only where elemental Sn is a competing phase."], "caution": "Some of these results are doubtful; see the notes after them.", "values": {"formation_energy_eV_per_atom": -0.318, "energy_above_hull_meV_per_atom": 11, "cohesive_energy_eV_per_atom": 5.11, "band_gap_eV": 0.0, "states_at_fermi_level_per_eV_per_atom": 0.5, "unenhanced_sommerfeld_coefficient_mJ_per_K2_per_mol_of_atoms": 1.18, "density_g_per_cm3": 7.69, "volume_Å3_per_atom": 18.68, "magnetic_order": "antiferromagnetic", "kind_of_order_is_decided_in_this_method": true, "net_moment_μB_per_formula_unit": 0.0, "formation_energy_with_spin_orbit_eV_per_atom": -0.318, "band_gap_with_spin_orbit_eV": 0.0, "states_at_fermi_level_with_spin_orbit_per_eV_per_atom": 0.5, "dimensions_of_bonding": 3, "is_polar": false, "nearest_neighbours_Å": {"Nb–Sn": 2.89, "Ti–Sn": 2.9}, "neighbours": {"Ti": "6 Sn (4 at 2.90 and 2 at 2.98 Å), 4 Nb (2 at 2.90 and 2 at 3.49 Å) and 2 Ti at 3.06 Å", "Nb": "4 Sn (2 at 2.89 and 2 at 3.00 Å), 6 Nb (4 at 2.89 and 2 at 3.52 Å) and 4 Ti (2 at 2.90 and 2 at 3.49 Å)", "Sn": "4 Nb (2 at 2.89 and 2 at 3.00 Å) and 6 Ti (4 at 2.90 and 2 at 2.98 Å)"}, "shortest_distances_of_other_pairs_Å": {"Sn–Sn": 3.52}, "lowest_mixture_of_other_formulas": [{"formula": "Ti3NbSn2", "space_group": "P-3m1", "share_of_atoms": 0.4, "formation_energy_eV_per_atom": -0.379, "structure_is_by_analogy": true}, {"formula": "Nb3Sn", "space_group": "Pm-3n", "share_of_atoms": 0.356, "formation_energy_eV_per_atom": -0.226, "structure_is_from": "the Materials Project"}, {"formula": "Ti6Sn5", "space_group": "P6_3/mmc", "share_of_atoms": 0.244, "formation_energy_eV_per_atom": -0.397, "structure_is_from": "the Materials Project"}], "energy_above_that_mixture_meV_per_atom": 11}, "structure": {"cell": {"a": 3.519, "b": 14.007, "c": 4.547}, "sites": [["Ti", "4c", 0, 0.0733, 0.25], ["Nb", "4c", 0, 0.7381, 0.25], ["Sn", "4c", 0, 0.4014, 0.25]], "relaxed_in": "r²SCAN", "before_relaxation": {"source": "a calculated one from the Open Quantum Materials Database", "space_group": "Cmcm", "cell": {"a": 3.515, "b": 14.022, "c": 4.555}, "sites": [["Ti", "4c", 0, 0.076, 0.25], ["Nb", "4c", 0, 0.7377, 0.25], ["Sn", "4c", 0, 0.403, 0.25]]}}, "notes_on_the_results": {"notes": ["Another structure of this formula, one built by analogy with a form of TiNbGa, in space group P6_3/mmc, lies 3 meV per atom above the crystal, which counts as a tie, and its volume is about 2% smaller.", "The relaxed crystal is itself among the listed phases, one from OQMD.", "DFT often gives a metal weak moments that the real one lacks, so this one's may not be real."]}, "run_times": {"relaxation_and_ground_state": ["The learned potential PET-MAD, first guess at the structure, which DFT may not use (6 atoms): 13 s on 4 vCPUs (Intel Xeon).", "r²SCAN single point, 8 runs: from 4 s (6 atoms, 288 k-points, light settings) to 55 s (6 atoms, 960 k-points, spin-polarised) on 4 vCPUs (Intel Xeon), summing to 2.8 min.", "r²SCAN single point (12 atoms, 480 k-points, spin-polarised): 4 s on one H100 GPU.", "r²SCAN relaxation (6 atoms, 420 k-points, spin-polarised, 7 steps): 25 s on 4 vCPUs (AMD EPYC 9R45).", "r²SCAN relaxation (12 atoms, 480 k-points, spin-polarised, 6 steps): 5 s on one H100 GPU.", "r²SCAN single point, 6 runs (spin-polarised, light settings): from 53 s to 1.8 min (both of those: 12 atoms, 144 k-points) on 4 vCPUs, summing to 7.0 min.", "r²SCAN single point with band energies (12 atoms, 480 k-points, bands at 317 k-points, spin-polarised): 33 s on 16 vCPUs (AMD EPYC).", "r²SCAN single point with density of states (12 atoms, 80 k-points, 640-point k-mesh for the density of states, spin-polarised): 35 s on 4 vCPUs (AMD EPYC 9R45).", "r²SCAN+SOC single point with density of states (12 atoms, 80 k-points, 640-point k-mesh for the density of states): 19 s on one H100 GPU.", "Together these used 53 vCPU-minutes and 29 s of an H100."]}}